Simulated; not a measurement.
{"formula": "CsMg4Mn6O15", "space_group": "Im-3m", "property": "relaxed structure and formation energy", "method": {"name": "r²SCAN+U (U = 1.7 eV on Mn)", "program": "dft", "known_error": "On oxides and halides with a U in our tests, it missed measured formation enthalpies by 0.03 eV per atom and volumes by 1% on average. Its competing phases and elements may have used one too. Put on one zero, their energies agreed within 0.13 meV per atom in nine of ten, but about one magnetic run in fifty ended in another state."}, "notes": ["A learned potential took the relaxation's first steps, and DFT finished it. No distortion of lower symmetry was looked for, except any that an order of spins or orbitals brings, so the crystal may be unstable against one.", "The hull is built from a list of measured and predicted phases of these elements, in the same method. Most of those were relaxed by a learned potential and then loosely by DFT, which in a few left the potential's cell as it was.", "The energies of the metals with a U, and of O₂, F₂ and Cl₂, each have a shift that is fitted to measured formation enthalpies.", "A label such as O1 counts that element's sites, in the structure's order.", "The formation energy is relative to bcc Cs, hcp Mg, Mn's fitted energy and O₂'s fitted energy.", "Our list of phases has no other structure of this formula, so none was compared.", "r²SCAN+U can choose the wrong magnetic order, or give one to a crystal that really has none."], "caution": "Some of these results are doubtful; see the notes after them.", "structure": {"cell": {"a": 8.319}, "sites": [["Cs", "2a", 0, 0, 0], ["Mg", "8c", 0.25, 0.25, 0.25], ["Mn", "12d", 0.25, 0, 0.5], ["O", "6b", 0, 0.5, 0.5], ["O", "24h", 0, 0.2707, 0.2707]], "relaxed_in": "r²SCAN+U (U = 1.7 eV on Mn)", "before_relaxation": {"source": "a calculated one from the Materials Cloud three-dimensional crystals database, as copied in the data set Massive Atomic Diversity", "space_group": "Im-3m", "cell": {"a": 8.263}, "sites": [["Cs", "2a", 0, 0, 0], ["Mg", "8c", 0.25, 0.25, 0.25], ["Mn", "12d", 0.25, 0, 0.5], ["O", "6b", 0, 0.5, 0.5], ["O", "24h", 0, 0.2706, 0.2706]]}}, "values": {"formation_energy_eV_per_atom": -2.342, "energy_above_hull_meV_per_atom": 0, "band_gap_eV": 0.0, "states_at_fermi_level_per_eV_per_atom": 0.04, "unenhanced_sommerfeld_coefficient_mJ_per_K2_per_mol_of_atoms": 0.11, "density_g_per_cm3": 4.61, "volume_Å3_per_atom": 11.07, "magnetic_order": "ferromagnetic", "kind_of_order_is_decided_in_this_method": true, "net_moment_μB_per_formula_unit": 21.0, "dimensions_of_bonding": 3, "is_polar": false, "nearest_neighbours_Å": {"Mn–O": 1.92, "Mg–O": 2.09, "Cs–O": 3.18}, "neighbours": {"Cs": "12 O at 3.18 Å [CsO₁₂ cuboctahedron]", "Mg": "6 O at 2.09 Å [MgO₆ octahedron, angles 81 to 99°]", "Mn": "6 O (4 at 1.92 and 2 at 2.08 Å) [MnO₆ octahedron, angles 85 to 95°]", "O1": "4 Mn at 2.08 Å", "O2": "2 Mn at 1.92 Å, 2 Mg at 2.09 Å and 1 Cs at 3.18 Å"}, "shortest_distances_of_other_pairs_Å": {"Mg–Mn": 2.94, "Mn–Mn": 2.94, "Cs–Mg": 3.6}, "lowest_mixture_of_other_formulas": [{"formula": "Mg2MnO4", "space_group": "P4_122", "share_of_atoms": 0.404, "formation_energy_eV_per_atom": -2.598, "structure_is_by_analogy": true}, {"formula": "MgMn2O4", "space_group": "I4_1/amd", "share_of_atoms": 0.269, "formation_energy_eV_per_atom": -2.335, "structure_is_from": "the Materials Project"}, {"formula": "CsMn3O6", "space_group": "C2", "share_of_atoms": 0.192, "formation_energy_eV_per_atom": -1.971, "structure_is_by_analogy": true}, {"formula": "CsMn2O4", "space_group": "Pmmn", "share_of_atoms": 0.135, "formation_energy_eV_per_atom": -1.985, "structure_is_by_analogy": true}], "energy_above_that_mixture_meV_per_atom": -18}, "notes_on_the_results": {"notes": ["The states at the Fermi level are averaged over about 0.1 eV. Its bands overlap so little that this average may be what gives it most of them, so they and the Sommerfeld coefficient are only rough.", "Through its 6 O, Mg shares edges with 6 Mn, and corners with 6 Mg (Mg–O–Mg 167°). Through its 6 O, Mn shares edges with 4 Mg and 4 Mn, and corners with 2 Mn (Mn–O–Mn 180°). That count leaves out Cs.", "The relaxed crystal is itself among the listed phases, one from OQMD.", "Occupations of the d shells' natural orbitals, out of 1 for each spin, with U = 1.7 eV on Mn: Mn, majority 1.00, 0.99 × 2, 0.77, 0.50 and minority 0.28, 0.20, 0.10, 0.09 × 2.", "The electrons with a U may settle in several states, and this is the lowest that a search found in this cell.", "Any gap is under 0.05 eV, as the valence and conduction bands touch or nearly do. They are at most 0.01 eV apart.", "The crystal comes out as a metal with its U, which suits insulators: a U favours moments, and an order of charges or orbitals that would open a gap can be missed."]}, "run_times": {"relaxation_and_ground_state": ["The learned potential PET-OMat, first guess at the structure, which DFT may not use (26 atoms): 16 s on 4 vCPUs (AMD EPYC).", "r²SCAN+U single point, 8 runs (26 atoms, spin-polarised): from 10 s (3×3×3 k-mesh, light settings) to 31 s (4×4×4 k-mesh, light settings) on 4 vCPUs (AMD EPYC), summing to 2.4 min.", "r²SCAN+U single point, 7 runs (spin-polarised): from 12 s (26 atoms, 6×6×6 k-mesh) to 33 s (52 atoms, 108 k-points) on 16 vCPUs (AMD EPYC), summing to 2.1 min.", "r²SCAN+U search for the lowest filling of the orbitals, 2 runs (26 atoms, 2×2×2 k-mesh, spin-polarised, light settings): 10 to 11 s each on 4 vCPUs (AMD EPYC).", "r²SCAN+U relaxation, 3 runs (spin-polarised): from 17 s (26 atoms, 4×4×4 k-mesh, 4 steps) to 73 s (52 atoms, 108 k-points, 7 steps) on 16 vCPUs (AMD EPYC), summing to 2.3 min.", "r²SCAN+U single point with band energies, 6 runs (26 atoms, 6×6×6 k-mesh, spin-polarised): from 13 s (bands at 32 k-points) to 23 s (bands at 110 k-points) on 16 vCPUs (AMD EPYC), summing to 1.8 min.", "Together these used 1.8 vCPU-hours."]}}